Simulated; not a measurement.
{"formula": "CaPbBi2O6", "space_group": "R3", "property": "spin–orbit splittings at the band edges", "method": {"name": "r²SCAN with spin–orbit coupling", "program": "dft", "known_error": "In our tests on 11 semiconductors with no atom heavier than tellurium, r²SCAN's split-off energies were typically 5% under the measured ones (in Carrier and Wei, arXiv:cond-mat/0403409), while its gaps are usually too narrow, and its spin splittings have had only one test against measurement (Sakano et al., arXiv:1205.3005)."}, "notes": ["The bands, and so the gap, were made self-consistent with spin–orbit coupling, with no atom moved.", "Coordinates of k are in the reciprocal axes of the conventional cell.", "The remaining notes are on the crystal's structure and ground state.", "The gap in r²SCAN is typically 20 to 30% too narrow, by our tests.", "With spin–orbit coupling a gap in r²SCAN is usually too narrow, so it needn't be nearer the real one than the gap without."], "structure": {"cell": {"a": 5.996, "c": 14.999}, "sites": [["Ca", "3a", 0, 0, 0], ["Pb", "3a", 0, 0, 0.4949], ["Bi", "3a", 0, 0, 0.2846], ["Bi", "3a", 0, 0, 0.7817], ["O", "9b", 0.0804, 0.6915, 0.0549], ["O", "9b", 0.0845, 0.3615, 0.5524]], "relaxed_in": "r²SCAN", "starting_structure": "a calculated one from the Alexandria database"}, "values": {"r²SCAN_gap_without_the_coupling_eV": 2.6, "r²SCAN_gap_with_the_coupling_eV": 2.47, "valence_top_at": "near k = (0.08, 0.04, 0.92)", "conduction_bottom_at": "near k = (0.33, −0.25, 0.46)", "valence_spin_splitting_meV": 16, "conduction_spin_splitting_meV": 150}, "ground_state": {"method": "r²SCAN", "program": "dft", "energy_above_hull_meV_per_atom": 29, "magnetic_order": "none"}, "notes_on_the_results": {"notes": ["Without the coupling, neither edge is a threefold level that lies clear of the other bands, so no split-off energy is given.", "Spins at the valence edge: the band's two branches lie 16 meV apart. The edge is a valley away from the k-points at which time reversal makes them meet, so it has no linear coefficient.", "Spins at the conduction edge: the band's two branches lie 145 meV apart. The edge is a valley away from the k-points at which time reversal makes them meet, so it has no linear coefficient. Of such points the band comes nearest to the edge at the zone-boundary point k = (0, 0.5, 1), 70 meV higher, near which its branches part by 2αk, with α of 0.40 eV Å roughly along [1 1 0], 0.23 roughly along [2 −1 −1], and next to nothing at right angles to both."]}, "run_times": {"this_property": ["r²SCAN+SOC single point with band energies (10 atoms, 4×4×4 k-mesh, with a search for the band edges over many further k-points): 37 s on 16 vCPUs (Intel Xeon)."]}}